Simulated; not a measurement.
{"formula": "BaTeS3", "space_group": "Pnma", "property": "point defect", "of": {"defect": "F on S's site", "site": ["S", "8d", 0.1232, 0.514, 0.8416]}, "method": {"name": "HSE06 supercell at one k-point, with the atoms held where r²SCAN+rVV10 left them after a search in PBEsol, and corrected for its size", "program": "VASP 6.6.1, with our DFT code for the band gap and the permittivities, and pydefect 0.10.1 for the correction"}, "notes": ["Charges from +1 to −1 were calculated, in a supercell of 60 atoms whose images lie 10.2 Å apart. There, at one mean-value k-point, away from Γ, VASP relaxed twelve defect structures with PBEsol, and then, with r²SCAN+rVV10, the best at each charge that the defect held. A relaxation stops, often at its first step in the second functional, once it is predicted to gain under 4 meV more in the first or 8 meV in the second, and that gain is counted. One that runs out of steps may have up to 50 meV left. The size correction (after Kumagai and Oba) uses a static permittivity of 11.0 to 17.4 by axis. Of two sites it is on the one that is lowest at a charge of +1, by 0.04 eV in PBEsol. Its other charges were started only there, and on another site its levels may differ.", "The remaining notes are on the crystal's structure and ground state.", "The gap in r²SCAN+rVV10 is typically 20 to 30% too narrow, by our tests."], "caution": "Some of these results are doubtful; see the notes after them.", "values": {"host_band_gap_eV": 2.68, "stable_charges": [1, -1], "transition_levels": [{"charges": "+1/-1", "above_valence_band_eV": 1.32, "below_conduction_band_eV": 1.36}]}, "structure": {"cell": {"a": 7.435, "b": 6.912, "c": 10.981}, "sites": [["Ba", "4c", 0.245, 0.25, 0.0869], ["Te", "4c", 0.4767, 0.25, 0.7552], ["S", "4c", 0.1309, 0.25, 0.5556], ["S", "8d", 0.1232, 0.514, 0.8416]], "relaxed_in": "r²SCAN+rVV10", "starting_structure": "a calculated one from the Materials Project"}, "ground_state": {"method": "r²SCAN+rVV10", "program": "our DFT code", "energy_above_hull_meV_per_atom": 0, "magnetic_order": "none"}, "notes_on_the_results": {"notes": ["VASP then ran HSE06 on three of the defect's structures and on the perfect cell, with the atoms held. Those are the states that were stable in r²SCAN or might become so, and the hybrid hasn't tested any other charge. The valence-band top is the perfect cell's highest level, moved by r²SCAN's step from its k-point to the true top, and the gap of 2.7 eV is HSE06's by our DFT code. These values leave out spin–orbit coupling, which narrows the ground state's gap by 0.03 eV.", "As the Fermi level rises through the gap, the defect's charge goes from +1 to −1. (+1/−1) lies 1.32 eV above the valence-band top and 1.36 eV below the conduction-band bottom. It takes more than one electron at once (negative U), and there the charge 0 lies 0.24 eV higher.", "Counting from the valence-band top, the study from r²SCAN+rVV10's energies, in the same gap, has (+1/−1) at 1.25 eV.", "At a charge of +1, it has 2 Te at 2.37 to 3.52 Å and 2 Ba at 2.75 to 2.82 Å, where S had 2 Te at 2.38 to 3.34 Å and 3 Ba at 3.28 to 3.38 Å (of which 1 Ba is now 4.27 Å away), and lies 0.7 Å off the site. At a charge of −1, it has 1 Te at 2.53 Å, 2 Ba at 2.60 to 2.70 Å and 2 S at 2.90 to 2.97 Å, where S had 2 Te at 2.38 to 3.34 Å and 3 Ba at 3.28 to 3.38 Å (of which 2 Ba are now 4.19 to 5.10 Å away and 1 Te is now 3.94 Å away), and lies 2.3 Å off the site.", "At a charge of −1 it has moved so far that it is really an interstitial beside a vacancy. Only the nearest neighbours are listed, so longer bonds may be left out.", "HSE06 often makes so wide a gap too narrow, by a few tenths of an eV or, in the widest, by over 2 eV, so levels may lie further from one edge or both than is given, and one just inside the true gap may be missed."], "on_the_method": {"known_error": "Twenty donors' levels were 0.13 eV from measured ones on average, but the eight deeper than 0.1 eV were 0.3 off and the worst 1.2."}}, "run_times": {"this_property": ["Our DFT code, r²SCAN single point, 2 runs (20 atoms): 11 s (24 k-points) and 19 s (72 k-points) on 4 vCPUs (AMD EPYC).", "Our DFT code, r²SCAN single point with band energies, 2 runs (20 atoms, 24 k-points): 7 s (bands at 16 k-points) and 10 s (bands at 44 k-points) on 16 vCPUs (AMD EPYC).", "Our DFT code, r²SCAN single point with band energies (20 atoms, 24 k-points, bands at 14 k-points): 16 s on 4 vCPUs (AMD EPYC).", "Our DFT code, HSE06 single point with band energies (20 atoms, 24 k-points, bands at 3 k-points): 2.4 min on 32 vCPUs (AMD EPYC).", "Our DFT code, r²SCAN single point with band energies (20 atoms, 54 k-points, bands at 4 k-points): 27 s on 4 vCPUs (AMD EPYC).", "Our DFT code, r²SCAN DFPT Γ-point phonons, permittivity and Born charges with their ground state (20 atoms, 36 k-points, 75-point k-mesh for the density and further k-points of its own for the field's response): 2.1 min on 16 vCPUs (AMD EPYC).", "Our DFT code, r²SCAN DFPT Γ-point phonons with their ground state (20 atoms, 96 k-points): 2.2 min on 16 vCPUs (AMD EPYC).", "pydefect, finite-size charge corrections, 13 runs: 2 s each on 4 vCPUs, summing to 26 s.", "Its runs, timed or not, include those on the perfect crystal, and the semilocal search for the defect's structures."]}}